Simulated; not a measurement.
{"formula": "TaPd12Au3", "space_group": "P4/mmm", "property": "Mössbauer parameters", "of": {"nucleus": "197Au"}, "method": {"name": "r²SCAN", "program": "dft", "known_error": "Those of linear gold(I) were 11 to 38% too small, and those of square-planar gold(III) up to 1.9 mm/s off, most of all where the measured one is near zero. These runs use the DFT code's usual PAW data, as the ground state did."}, "notes": ["The hyperfine field rests on the calculated magnetic order, leaves out its orbital and dipolar parts, which can be as large, and isn't given as a value. It has hardly been tested at this nucleus, and may be several times off.", "Spin–orbit coupling is left out, which can move the gradients at and beside Ta and Au. In our tests it moved some heavy elements' by next to nothing, and Bi's in Bi₂Se₃ by over half.", "The gradients are those of the magnetic state, whose order, uneven filling of the orbitals or slight distortion can give a site a gradient or an asymmetry that the structure's symmetry forbids."], "caution": "The crystal's structure or ground state is in some doubt; see the notes after the results.", "values": {"sites": {"Au1": {"isomer_shift_mm_per_s": null, "quadrupole_splitting_mm_per_s": 0.04, "Vzz_1e21_V_per_m2": 0.34, "asymmetry": 0, "Vzz_axis": "along c", "contact_hyperfine_field_T": null}, "Au2": {"isomer_shift_mm_per_s": null, "quadrupole_splitting_mm_per_s": 0.28, "Vzz_1e21_V_per_m2": 2.63, "asymmetry": 0, "Vzz_axis": "along c", "contact_hyperfine_field_T": null}}}, "structure": {"cell": {"a": 3.953, "c": 15.842}, "sites": [["Ta", "1a", 0, 0, 0], ["Pd", "1c", 0.5, 0.5, 0], ["Pd", "1d", 0.5, 0.5, 0.5], ["Pd", "2h", 0.5, 0.5, 0.2473], ["Pd", "4i", 0, 0.5, 0.1185], ["Pd", "4i", 0, 0.5, 0.3749], ["Au", "1b", 0, 0, 0.5], ["Au", "2g", 0, 0, 0.249]], "relaxed_in": "r²SCAN", "starting_structure": "a calculated one from the Alexandria database"}, "ground_state": {"method": "r²SCAN", "program": "dft", "energy_above_hull_meV_per_atom": 22, "magnetic_order": "ferromagnetic", "kind_of_order_is_decided_in_this_method": false}, "notes_on_the_results": {"notes": ["The parameters are for atoms at rest. Velocities are for the γ ray of 77.3 keV. The splitting has the sign of eQVzz, for the ground level's tabulated quadrupole moment Q of +547 mb (Stone, IAEA, INDC(NDS)-0833, 2021). A site's number counts its element's sites in the structure's order.", "At Au1 the isomer shift comes out as +0.98 mm/s.", "At Au1 the calculation gives a contact hyperfine field of −5.6 T, counted as positive along the crystal's net spin moment.", "At Au2 the isomer shift comes out as +1.37 mm/s.", "At Au2 the calculation gives a contact hyperfine field of +0.2 T, counted as positive along the crystal's net spin moment.", "By Löwdin's projections in the DFT code, Au1's d orbitals hold 9.70 electrons, and dxy + dx²−y² − (dxz + dyz)/2 − dz² is 0.00, with z along the axis of Vzz; Au2's d orbitals hold 9.72 electrons, and dxy + dx²−y² − (dxz + dyz)/2 − dz² is 0.00, with z along the axis of Vzz. These counts move charge from anions to cations, so they compare only between sites with like neighbours, and to about 0.03 electron. A positive imbalance makes Vzz more positive, but uneven p orbitals, which aren't counted, often outweigh it.", "The isomer shift is against a source in Pt, from the density at the nucleus by a straight line that is fitted to the measured shifts of 12 sites. It misses those by nearly a fifth of their range, so the shift isn't given as a value.", "The remaining notes are on the crystal's structure and ground state.", "The magnetic order is undecided, since the lowest states are too close to rank with confidence. DFT often gives a metal weak moments that the real one lacks, so this one's may not be real."]}, "run_times": {"this_property": ["r²SCAN single point with electric field gradients (16 atoms, 768 k-points, spin-polarised): 76 s on 16 vCPUs (Intel Xeon).", "r²SCAN single point with electric field gradients on a coarser k-mesh as a check (16 atoms, 392 k-points, spin-polarised): 3.3 min on 4 vCPUs (Intel Xeon).", "r²SCAN single point (16 atoms, 1,152 k-points, spin-polarised): 2.7 min on 16 vCPUs (Intel Xeon).", "Together these used 76 vCPU-minutes."]}}